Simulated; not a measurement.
{"formula": "LaNi4Al8", "space_group": "I4/mmm", "property": "electric field gradients and quadrupole couplings", "method": {"name": "r²SCAN", "program": "our DFT code", "known_error": "In our tests on 74 crystals, 83 quadrupole couplings of various elements lay typically 10% from the measured ones, and within 25% four times in five, though small ones can be far off."}, "notes": ["The gradients are for atoms at rest. Vzz is the tensor's principal value of largest size. A coupling is the size of eQVzz/h, for the isotope's tabulated quadrupole moment Q (Stone, IAEA, INDC(NDS)-0833, 2021). A site's number counts its element's sites in the structure's order.", "The gradient at Ni is less sure than the known error says. In our repeats of gradients over 0.3 × 10²¹ V/m² that passed our other checks, our DFT code's and VASP's sizes differed by over a quarter at 17 of 48 sites of Ni and 12 of 44 of Ir, against 4% of all others."], "caution": "Some of these results are doubtful; see the notes after them.", "structure": {"cell": {"a": 8.674, "c": 5.07}, "sites": [["La", "2a", 0, 0, 0], ["Ni", "8f", 0.25, 0.25, 0.25], ["Al", "8i", 0.3467, 0, 0], ["Al", "8j", 0.274, 0.5, 0]], "relaxed_in": "r²SCAN", "starting_structure": "a calculated one from the Alexandria database"}, "values": {"sites": {"La": {"Vzz_1e21_V_per_m2": 5.89, "asymmetry": 0.0, "isotope": "139La", "quadrupole_coupling_size_MHz": 29.3, "highest_NQR_line_MHz": 6.28}, "Ni": {"Vzz_1e21_V_per_m2": -2.55, "asymmetry": 0.34, "isotope": "61Ni", "quadrupole_coupling_size_MHz": 9.98, "highest_NQR_line_MHz": 5.08}, "Al1": {"Vzz_1e21_V_per_m2": 1.9, "asymmetry": 0.07, "Vzz_axis": "along c", "isotope": "27Al", "quadrupole_coupling_size_MHz": 6.72, "highest_NQR_line_MHz": 2.01}, "Al2": {"Vzz_1e21_V_per_m2": 2.04, "asymmetry": 0.44, "Vzz_axis": "at right angles to c", "isotope": "27Al", "quadrupole_coupling_size_MHz": 7.24, "highest_NQR_line_MHz": 2.1}}}, "ground_state": {"method": "r²SCAN", "program": "our DFT code", "energy_above_hull_meV_per_atom": 64, "magnetic_order": "none"}, "notes_on_the_results": {"notes": ["By Löwdin's projections, Al1's p orbital along the axis of Vzz holds 0.67 electrons, and the two across it 0.80 each on average; Al2's p orbital along the axis of Vzz holds 0.68 electrons, and the two across it 0.83 each on average. These counts move charge from anions to cations, so they compare only between sites with like neighbours, and to about 0.03 electron. In our tests an imbalance of under 0.2 electron followed the gradient poorly.", "At La and Ni, a coarser mesh of k-points may change the gradient by up to a quarter, or by 0.04 × 10²¹ V/m² where it is small."]}, "run_times": {"this_property": ["Our DFT code, r²SCAN single point with electric field gradients (13 atoms, 1,215 k-points): 12 s on 16 vCPUs (AMD EPYC).", "Our DFT code, r²SCAN single point with electric field gradients (13 atoms, 500 k-points): 20 s on 4 vCPUs (AMD EPYC).", "Our DFT code, r²SCAN single point (13 atoms, 500 k-points): 22 s on 4 vCPUs (AMD EPYC).", "Together these used 6.0 vCPU-minutes."]}}